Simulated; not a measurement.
{"formula": "CH3NH3AsO2·H2O", "space_group": "P2_1", "property": "spin–orbit splittings at the band edges", "method": {"name": "r²SCAN with spin–orbit coupling", "program": "dft", "known_error": "In our tests on 11 semiconductors with no atom heavier than tellurium, r²SCAN's split-off energies were typically 5% under the measured ones (in Carrier and Wei, arXiv:cond-mat/0403409), while its gaps are usually too narrow, and its spin splittings have had only one test against measurement (Sakano et al., arXiv:1205.3005)."}, "notes": ["The bands, and so the gap, were made self-consistent with spin–orbit coupling, with no atom moved.", "Coordinates of k are in the reciprocal axes of the conventional cell.", "The remaining notes are on the crystal's structure and ground state.", "The gap in r²SCAN+rVV10 is typically 20 to 30% too narrow, by our tests."], "values": {"r²SCAN_gap_without_the_coupling_eV": 4.28, "r²SCAN_gap_with_the_coupling_eV": 4.26, "valence_top_at": "zone-boundary point k = (0.5, 0, 0)", "conduction_bottom_at": "near k = (0.15, 0, 0.23)", "valence_spin_splitting_meV": 0, "valence_spin_splitting_coefficient_α_eV_Å": "under 0.05", "conduction_spin_splitting_meV": 22}, "structure": {"cell": {"a": 5.411, "b": 4.652, "c": 10.226, "beta": 94.47}, "sites": [["C", "2a", 0.0411, 0, 0.1603], ["H", "2a", 0.1102, 1.0002, 0.3623], ["H", "2a", 0.1212, 0.4986, 0.9097], ["H", "2a", 0.149, 0.1939, 0.1462], ["H", "2a", 0.1491, 0.6806, 0.6899], ["H", "2a", 0.1453, 0.3096, 0.6904], ["H", "2a", 0.1549, 0.8116, 0.145], ["H", "2a", 0.4206, 0.0025, 0.85], ["H", "2a", 0.4989, 0.8283, 0.9804], ["As", "2a", 0.4371, 0.4883, 0.395], ["O", "2a", 0.3004, 0.9944, 0.6877], ["O", "2a", 0.4349, 0.1094, 0.4431], ["O", "2a", 0.4859, 0.5156, 0.0635], ["N", "2a", 0.0415, 0.4964, 0.7048]], "relaxed_in": "r²SCAN+rVV10", "starting_structure": "a measured one from the Crystallography Open Database"}, "ground_state": {"method": "r²SCAN+rVV10", "program": "dft", "energy_above_hull_meV_per_atom": 66, "magnetic_order": "none"}, "notes_on_the_results": {"notes": ["Without the coupling, neither edge is a threefold level that lies clear of the other bands, so no split-off energy is given.", "Spins at the valence edge: the band's two branches lie within 1 meV of each other. Near the zone-boundary point k = (0.5, 0, 0) they have no splitting that is linear in k, or one with a coefficient under 0.05 eV Å. The fit gives about 0.040, which is too small to be resolved here.", "Spins at the conduction edge: the band's two branches lie 22 meV apart, with their spins roughly along [3 0 1]. The edge is a valley away from the k-points at which time reversal makes them meet, so it has no linear coefficient. Of such points the band comes nearest to the edge at the zone-boundary point k = (0, 0, 0.5), 34 meV higher, near which its branches part by 2αk, with α of 0.07 eV Å roughly along [1 0 0] and next to nothing across it."]}, "run_times": {"this_property": ["r²SCAN single point (28 atoms, 40 k-points): 12 s on 4 vCPUs (AMD EPYC).", "r²SCAN single point (28 atoms, 168 k-points): 11 s on 16 vCPUs (AMD EPYC).", "r²SCAN single point with band energies, 3 runs (28 atoms, 40 k-points): from 8 s (bands at 33 k-points) to 13 s (bands at 85 k-points) on 16 vCPUs (AMD EPYC), summing to 33 s.", "r²SCAN+SOC single point with band energies (28 atoms, 40 k-points, with a search for the band edges over many further k-points): 41 s on 16 vCPUs (AMD EPYC).", "Together these used 23 vCPU-minutes."]}}